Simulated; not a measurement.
{"material": "amorphous Fe₇₃Co₁₆B₁₁", "nominal_atomic_percent": {"B": 11.0, "Co": 16.0, "Fe": 73.0}, "how_its_cells_were_made": "The learned potential PET-OMat-S 1.0 cooled 4 melts of about 100 atoms (starting temperature 2600 to 3000 K) at 70 to 82 K/ps, with its pressure corrected to DFT's, to 45% of their starting temperature, and then to 300 K in a few ps. VASP, in r²SCAN at one k-point, with collinear spin from a ferromagnetic start, then relaxed each glass's atoms and volume at 0 K. So fast a quench leaves more disorder than a real glass has, and the composition may really crystallise or unmix.", "cell": "Number 3 of 4. One cell's values scatter about the glass's.", "atoms_in_the_cell": {"B": 11, "Co": 15, "Fe": 71}, "structure": {"method": "A learned potential's quench, relaxed in r²SCAN by VASP.", "cubic_cell_side_angstrom": 10.246, "positions_angstrom": {"B": [[6.72, 3.05, 3.78], [3.05, 1.82, 2.39], [7.76, 6.8, 8.93], [3.16, 5.8, 6.91], [6.09, 6.98, 8.08], [6.57, 5.2, 1.19], [10.13, 6.36, 6.76], [3.31, 8.87, 2.25], [9.55, 8.5, 3.93], [3.14, 9.46, 5.46], [5.86, 0.09, 9.69]], "Co": [[3.75, 0.28, 9.5], [5.37, 0.43, 7.52], [9.42, 1.51, 6.92], [7.08, 4.55, 5.29], [1.16, 3.59, 9.62], [6.1, 6.99, 10.23], [5.22, 9.01, 2.88], [5.2, 5.53, 6.73], [9.32, 2.52, 9.14], [2.23, 7.58, 1.14], [9.73, 7.5, 8.41], [7.61, 3.55, 0.05], [4.89, 8.65, 8.51], [8.57, 8.06, 0.23], [0.44, 2.76, 4.81]], "Fe": [[5.59, 7.1, 4.34], [8.3, 5.83, 0.4], [3.09, 2.52, 0.34], [4.86, 4.56, 0.45], [9.09, 9.81, 2.11], [7.82, 3.5, 7.36], [9.94, 4.34, 1.06], [3.02, 3.68, 6.43], [1.06, 9.24, 5.14], [3.71, 3.99, 2.47], [2.67, 2.81, 4.25], [1.58, 1.16, 6.03], [2.21, 8.34, 9.11], [1.48, 5.57, 8.15], [2.9, 9.84, 7.39], [4.95, 3.66, 5.01], [3.1, 0.12, 3.64], [4.42, 8.66, 0.51], [0.1, 1.53, 0.73], [9.16, 8.14, 6.03], [6.43, 1.77, 5.56], [2.3, 0.19, 1.15], [9.32, 4.98, 8.65], [1.43, 3.2, 2.09], [8.46, 2.66, 4.88], [2.54, 5.16, 0.5], [6.83, 9.27, 1.15], [9.66, 6.93, 2.23], [3.12, 7.87, 4.06], [10.1, 4.65, 3.6], [9.04, 2.34, 2.57], [3.21, 1.99, 8.08], [7.26, 1.38, 8.34], [9.03, 0.06, 9.36], [5.76, 4.97, 3.17], [4.1, 7.73, 6.5], [6.55, 8.06, 6.29], [4.3, 6.59, 2.01], [1.84, 5.77, 2.78], [7.49, 8.87, 3.97], [1.49, 5.18, 5.58], [8.0, 4.61, 2.6], [0.99, 1.08, 3.19], [1.13, 8.76, 2.81], [9.39, 0.35, 4.6], [9.51, 4.6, 6.01], [7.51, 1.23, 0.62], [3.68, 4.25, 8.64], [0.5, 6.94, 4.53], [7.07, 0.88, 3.18], [0.82, 3.17, 7.36], [7.25, 8.87, 8.55], [0.41, 9.07, 0.32], [4.91, 0.77, 1.38], [5.35, 2.27, 9.6], [5.23, 9.66, 5.09], [0.54, 6.42, 0.01], [4.88, 1.8, 3.55], [7.85, 6.19, 6.98], [5.39, 3.05, 7.33], [1.27, 0.9, 8.96], [0.2, 9.61, 7.43], [6.44, 4.99, 8.84], [4.0, 6.53, 9.01], [3.97, 1.38, 5.83], [3.64, 5.63, 4.66], [6.14, 2.92, 1.77], [7.0, 7.05, 2.22], [1.68, 7.5, 6.71], [8.23, 6.54, 4.37], [7.76, 10.13, 6.36]]}}, "density": {"method": "The volume that VASP's r²SCAN gave after the learned potential's quench.", "known_error": "Against 31 measured amorphous metals it was 3% high on average, and its root-mean-square error in a change was 9%.", "g_per_cm3": 7.67}}